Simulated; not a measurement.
{"formula": "CoTi2O5", "space_group": "Cmcm", "property": "electronic permittivity and Born charges", "method": {"name": "HSE06 perturbation theory, with the ions held, on the structure from r²SCAN+U (U = 2.3 eV on Co and 1.4 eV on Ti), in its magnetic order and averaged over that order's domains", "program": "dft", "known_error": "In our tests of HSE06 on 15 magnetic insulators, beside four in which it gave no value or didn't finish, the electronic permittivity was typically 6% from the measured one, and no crystal's mean error was much over 10%, except in two compounds of Eu, whose values were 20 and 51% too high."}, "notes": ["The indices and the reflectance, at normal incidence, hold well below the gap and above the vibrations, and the polarisability is by Clausius and Mossotti's relation. A single permittivity is a mean over directions, and the single index and the reflectance follow from the mean electronic permittivity. The principal indices are listed lowest first, and the birefringence is their spread.", "Tensors have x along a and y in the plane of a and b, and a Born tensor is that of the atom at its site's listed position, with a row for each direction of the field. An element's sites are numbered in the structure's order.", "The structure's stability wasn't tested in HSE06.", "The remaining notes are on the crystal's structure and ground state.", "In our tests on oxides, the gap in r²SCAN with a U missed measured ones by 0.5 eV on average, and was about as often too wide as too narrow.", "r²SCAN+U can choose the wrong magnetic order, or give one to a crystal that really has none."], "structure": {"cell": {"a": 3.725, "b": 9.754, "c": 10.114}, "sites": [["Co", "4c", 0, 0.1906, 0.25], ["Ti", "8f", 0, 0.1337, 0.5673], ["O", "4c", 0, 0.786, 0.25], ["O", "8f", 0, 0.0466, 0.1114], ["O", "8f", 0, 0.3137, 0.0599]], "relaxed_in": "r²SCAN+U (U = 2.3 eV on Co and 1.4 eV on Ti)", "starting_structure": "a calculated one from the Materials Project"}, "values": {"electronic_permittivity": 4.81, "refractive_index": 2.19, "principal_refractive_indices": [2.143, 2.19, 2.245], "birefringence": 0.101, "reflectance_below_the_gap": 0.14, "electronic_polarisability_Å3_per_formula_unit": 12.3, "electronic_permittivity_tensor": [[4.8, 0, 0], [0, 5.04, 0], [0, 0, 4.59]], "born_charges_e": [{"site": "Co", "mean": 2.29, "tensor": [[1.95, 0, 0], [0, 2.39, 0], [0, 0, 2.54]]}, {"site": "Ti", "mean": 5.36, "tensor": [[5.79, 0, 0], [0, 5.58, 0.54], [0, 0.79, 4.71]]}, {"site": "O1", "mean": -2.65, "tensor": [[-2.21, 0, 0], [0, -1.84, 0], [0, 0, -3.9]]}, {"site": "O2", "mean": -2.32, "tensor": [[-0.93, 0, 0], [0, -3.69, 0.12], [0, 0.07, -2.34]]}, {"site": "O3", "mean": -2.86, "tensor": [[-4.73, 0, 0], [0, -2.17, -0.26], [0, -0.18, -1.68]]}]}, "ground_state": {"method": "r²SCAN+U", "program": "dft", "energy_above_hull_meV_per_atom": 0, "magnetic_order": "antiferromagnetic"}, "run_times": {"this_property": ["HSE06 single point (32 atoms, 12 k-points, spin-polarised): 5.2 min on 16 vCPUs (AMD EPYC).", "HSE06 DFPT permittivity and Born charges with their ground state (32 atoms, 12 k-points, further k-points of its own for the field's response, spin-polarised): 6.8 min on 32 vCPUs (AMD EPYC).", "Together these used 5.0 vCPU-hours."]}}